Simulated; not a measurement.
{"material": "WSi₂N₄ on antimonene", "family": "stacked monolayers of unlike semiconductors", "design": {"first": "antimonene", "second": "WSi2N4"}, "what": "The band offsets of one monolayer on another. The barrier for an electron is the second sheet's conduction edge less the first's, and for a hole the first's valence edge less the second's. Where a sheet's two faces are of different elements, the one named last faces the other sheet. A polar sheet's free structure may be given either way up. No sheet's stability was tested. Structures are Cartesian, in Å.", "method": "Each free sheet is relaxed in r²SCAN+rVV10 within its structure type, after a rough relaxation in PBEsol. Its band edges against the vacuum are HSE06's, with r²SCAN's shift by spin–orbit coupling. A slightly strained common cell, relaxed in r²SCAN+rVV10, adds the dipole that joining makes. It stands for a twisted or incommensurate stack, on which the spacing and binding depend. The sheets' mixing of states and screening of each other are left out, as are excitons, and an alloy is one ordered cell. All is in VASP, without spin polarisation.", "check_against_measurements": {"summary": "No barrier for electrons was scored against a measurement in this family. Five between dichalcogenides of Mo, W or Pt were missed by 0.07 eV on average (Baranowski 2017, Li 2021, Catanzaro 2023, Zhao 2024, Zhang 2025). The one that was found for another sheet, from MoS₂ into BN, is converted from two measurements for holes that disagree (Xing 2020, Huberich 2026), and the calculation is 1.3 eV under their mean. The barrier for holes failed its check, mostly through doubtful measurements that it missed by up to 2.8 eV, as from WSe₂ into SnS₂ (Zribi 2019). It was 0.4 to 0.5 eV too small into BN from three dichalcogenides (Ulstrup 2019, Sushko 2020, Magorrian 2022), and 0.4 too large from MoSe₂ into PbI₂ (Xiao 2020). From WS₂ into GaS it is 0.97 eV, against 0.58 for stoichiometric GaS and 0.92 for a sulphur-poor film (Lu 2021). The least change below is a guess from those misses. No binding energy was checked.", "properties": {"barrier for electrons": {"bar": "unchecked", "least_change_taken_as_resolved": "0.6 eV"}}, "failed": {"barrier for holes": "an error in a change of 1.12 eV, against a bar of 0.35 and 1.07 for predicting no change, mostly through three doubtful measurements among nine"}}, "caution": "Some of these results are doubtful; see the notes after them.", "first": {"name": "antimonene", "formula": "Sb", "structure_type": "a buckled honeycomb", "edges_against_the_facing_vacuum_eV": {"r2SCAN": {"valence": -5.048, "conduction": -3.543}, "HSE06": {"valence": -5.178, "conduction": -3.441}, "HSE06_with_spin_orbit_shift": {"valence": -4.907, "conduction": -3.442}}, "edges_in_this_cell's_zone": ["Γ", "0.59 Å⁻¹ from Γ"], "gap_eV": 1.466, "least_direct_gap_eV": 1.919, "vacuum_rise_from_far_to_facing_side_eV": -0.0, "before_relaxing": {"symbols": ["Sb", "Sb"], "cell": [[4.292, 0.0, 0.0], [-2.146, 3.716981, 0.0], [0.0, 0.0, 15.506512]], "positions": [[0.0, 0.0, 7.0], [0.0, 2.477987, 8.506512]]}, "relaxed": {"symbols": ["Sb", "Sb"], "cell": [[4.071427, 0.0, 0.0], [-2.035714, 3.525959, 0.0], [0.0, 0.0, 15.631252]], "positions": [[0.0, 0.0, 7.0], [0.0, 2.35064, 8.631252]]}}, "second": {"name": "WSi2N4", "formula": "WSi2N4", "structure_type": "seven planes, like MoSi₂N₄", "edges_against_the_facing_vacuum_eV": {"r2SCAN": {"valence": -5.199, "conduction": -2.913}, "HSE06": {"valence": -5.583, "conduction": -2.824}, "HSE06_with_spin_orbit_shift": {"valence": -5.598, "conduction": -2.868}}, "edges_in_this_cell's_zone": ["Γ", "K"], "gap_eV": 2.73, "least_direct_gap_eV": 2.76, "vacuum_rise_from_far_to_facing_side_eV": 0.0, "before_relaxing": {"symbols": ["N", "Si", "N", "W", "N", "Si", "N"], "cell": [[2.9484, 0.0, 0.0], [-1.4742, 2.553389, 0.0], [0.0, 0.0, 21.318539]], "positions": [[1.4742, 0.85113, 7.0], [0.0, 1.70226, 7.643982], [0.0, 1.70226, 9.463982], [0.0, 0.0, 10.659269], [0.0, 1.70226, 11.854557], [0.0, 1.70226, 13.674557], [1.4742, 0.85113, 14.318539]]}, "relaxed": {"symbols": ["N", "Si", "N", "W", "N", "Si", "N"], "cell": [[2.895136, 0.0, 0.0], [-1.447568, 2.507261, 0.0], [0.0, 0.0, 20.969224]], "positions": [[1.447568, 0.835754, 7.0], [0.0, 1.671507, 7.492922], [0.0, 1.671507, 9.227917], [0.0, -0.0, 10.484612], [0.0, 1.671507, 11.741307], [0.0, 1.671507, 13.476302], [1.447568, 0.835754, 13.969224]]}}, "alignment": "type I, with both carriers lowest in antimonene", "barriers_from_first_into_second_eV": {"electron": 0.402, "hole": 0.862}, "stack": {"principal_strains": [[-0.0154, -0.0154], [0.0161, 0.0161]], "spacing_A": 3.671, "rigid_binding_meV_per_A2": 14.37, "rise_of_second_sheet_by_the_dipole_eV": -0.171, "before_relaxing": {"symbols": ["Sb", "Sb", "Sb", "Sb", "Sb", "Sb", "Sb", "Sb", "Sb", "Sb", "Sb", "Sb", "Sb", "Sb", "N", "Si", "N", "W", "N", "Si", "N", "N", "Si", "N", "W", "N", "Si", "N", "N", "Si", "N", "W", "N", "Si", "N", "N", "Si", "N", "W", "N", "Si", "N", "N", "Si", "N", "W", "N", "Si", "N", "N", "Si", "N", "W", "N", "Si", "N", "N", "Si", "N", "W", "N", "Si", "N", "N", "Si", "N", "W", "N", "Si", "N", "N", "Si", "N", "W", "N", "Si", "N", "N", "Si", "N", "W", "N", "Si", "N", "N", "Si", "N", "W", "N", "Si", "N", "N", "Si", "N", "W", "N", "Si", "N", "N", "Si", "N", "W", "N", "Si", "N"], "cell": [[10.606582, 0.0, 0.0], [5.30329, 9.18557, 0.0], [0.0, 0.0, 26.317476]], "positions": [[12.121807, 7.873346, 7.0], [10.60658, 6.123713, 8.631252], [11.364194, 3.936673, 7.0], [9.848968, 2.18704, 8.631252], [8.333742, 6.561121, 7.0], [6.818516, 4.811489, 8.631252], [7.576129, 2.624449, 7.0], [6.060903, 0.874816, 8.631252], [4.545677, 5.248897, 7.0], [3.030451, 3.499264, 8.631252], [3.788065, 1.312224, 7.0], [7.576128, 8.748161, 8.631252], [0.0, 0.0, 7.0], [14.394645, 7.435937, 8.631252], [11.732471, 9.120042, 19.317476], [12.140418, 7.471351, 18.824554], [12.140418, 7.471351, 17.089559], [13.364253, 8.648988, 15.832864], [12.140418, 7.471351, 14.576169], [12.140418, 7.471351, 12.841174], [11.732471, 9.120042, 12.348252], [10.916581, 6.293713, 19.317476], [11.324527, 4.645021, 18.824554], [11.324527, 4.645021, 17.089559], [12.548363, 5.822658, 15.832864], [11.324527, 4.645021, 14.576169], [11.324527, 4.645021, 12.841174], [10.916581, 6.293713, 12.348252], [10.10069, 3.467384, 19.317476], [10.508636, 1.818692, 18.824554], [10.508636, 1.818692, 17.089559], [11.732472, 2.996329, 15.832864], [10.508636, 1.818692, 14.576169], [10.508636, 1.818692, 12.841174], [10.10069, 3.467384, 12.348252], [8.876853, 8.41346, 19.317476], [9.284799, 6.764768, 18.824554], [9.284799, 6.764768, 17.089559], [10.508635, 7.942405, 15.832864], [9.284799, 6.764768, 14.576169], [9.284799, 6.764768, 12.841174], [8.876853, 8.41346, 12.348252], [8.060963, 5.587131, 19.317476], [8.468909, 3.938439, 18.824554], [8.468909, 3.938439, 17.089559], [9.692745, 5.116076, 15.832864], [8.468909, 3.938439, 14.576169], [8.468909, 3.938439, 12.841174], [8.060963, 5.587131, 12.348252], [7.245072, 2.760802, 19.317476], [7.653018, 1.11211, 18.824554], [7.653018, 1.11211, 17.089559], [8.876854, 2.289747, 15.832864], [7.653018, 1.11211, 14.576169], [7.653018, 1.11211, 12.841174], [7.245072, 2.760802, 12.348252], [6.021235, 7.706878, 19.317476], [6.429181, 6.058186, 18.824554], [6.429181, 6.058186, 17.089559], [7.653017, 7.235823, 15.832864], [6.429181, 6.058186, 14.576169], [6.429181, 6.058186, 12.841174], [6.021235, 7.706878, 12.348252], [5.205345, 4.880548, 19.317476], [5.613291, 3.231857, 18.824554], [5.613291, 3.231857, 17.089559], [6.837127, 4.409494, 15.832864], [5.613291, 3.231857, 14.576169], [5.613291, 3.231857, 12.841174], [5.205345, 4.880548, 12.348252], [4.389454, 2.054219, 19.317476], [4.7974, 0.405528, 18.824554], [4.7974, 0.405528, 17.089559], [6.021236, 1.583165, 15.832864], [4.7974, 0.405528, 14.576169], [4.7974, 0.405528, 12.841174], [4.389454, 2.054219, 12.348252], [13.772199, 7.000295, 19.317476], [3.573563, 5.351604, 18.824554], [3.573563, 5.351604, 17.089559], [4.797399, 6.529241, 15.832864], [3.573563, 5.351604, 14.576169], [3.573563, 5.351604, 12.841174], [13.772199, 7.000295, 12.348252], [12.956308, 4.173966, 19.317476], [2.757673, 2.525275, 18.824554], [2.757673, 2.525275, 17.089559], [3.981509, 3.702911, 15.832864], [2.757673, 2.525275, 14.576169], [2.757673, 2.525275, 12.841174], [12.956308, 4.173966, 12.348252], [1.533836, 1.347637, 19.317476], [7.245072, 8.884515, 18.824554], [7.245072, 8.884515, 17.089559], [3.165618, 0.876582, 15.832864], [7.245072, 8.884515, 14.576169], [7.245072, 8.884515, 12.841174], [1.533836, 1.347637, 12.348252], [9.2848, 0.641055, 19.317476], [14.996036, 8.177933, 18.824554], [14.996036, 8.177933, 17.089559], [0.31, 0.17, 15.832864], [14.996036, 8.177933, 14.576169], [14.996036, 8.177933, 12.841174], [9.2848, 0.641055, 12.348252]]}, "relaxed": {"symbols": ["Sb", "Sb", "Sb", "Sb", "Sb", "Sb", "Sb", "Sb", "Sb", "Sb", "Sb", "Sb", "Sb", "Sb", "N", "Si", "N", "W", "N", "Si", "N", "N", "Si", "N", "W", "N", "Si", "N", "N", "Si", "N", "W", "N", "Si", "N", "N", "Si", "N", "W", "N", "Si", "N", "N", "Si", "N", "W", "N", "Si", "N", "N", "Si", "N", "W", "N", "Si", "N", "N", "Si", "N", "W", "N", "Si", "N", "N", "Si", "N", "W", "N", "Si", "N", "N", "Si", "N", "W", "N", "Si", "N", "N", "Si", "N", "W", "N", "Si", "N", "N", "Si", "N", "W", "N", "Si", "N", "N", "Si", "N", "W", "N", "Si", "N", "N", "Si", "N", "W", "N", "Si", "N"], "cell": [[10.606582, 0.0, 0.0], [5.30329, 9.18557, 0.0], [0.0, 0.0, 26.246604]], "positions": [[12.122324, 7.874939, 7.006271], [10.603574, 6.12233, 8.657286], [11.364924, 3.934287, 7.004294], [9.849355, 2.184982, 8.662086], [8.330462, 6.562022, 7.003356], [6.818125, 4.81071, 8.662791], [7.576977, 2.625234, 7.003709], [6.059534, 0.878653, 8.661114], [4.546352, 5.248539, 7.004358], [3.032976, 3.495953, 8.66077], [3.787241, 1.310594, 7.00191], [7.573652, 8.749211, 8.662349], [0.001373, 0.001518, 7.0], [14.399024, 7.438931, 8.659493], [11.732448, 9.119064, 19.246495], [12.140768, 7.470507, 18.770495], [12.140381, 7.470756, 17.032066], [13.364882, 8.648786, 15.789068], [12.141103, 7.470571, 14.548263], [12.141043, 7.469936, 12.812743], [11.733908, 9.116207, 12.335431], [10.916112, 6.293761, 19.245876], [11.323542, 4.645251, 18.770151], [11.323546, 4.644952, 17.031638], [12.548424, 5.822273, 15.788977], [11.32365, 4.645641, 14.5468], [11.323707, 4.6465, 12.810412], [10.917587, 6.294615, 12.340963], [10.100013, 3.467367, 19.246454], [10.508699, 1.818382, 18.76994], [10.508778, 1.818654, 17.031037], [11.732015, 2.996393, 15.787787], [10.50852, 1.818695, 14.541627], [10.507774, 1.819579, 12.8019], [10.100592, 3.470821, 12.332093], [8.877422, 8.413718, 19.24574], [9.28431, 6.764738, 18.769632], [9.284085, 6.76502, 17.030931], [10.508468, 7.942189, 15.788539], [9.284243, 6.765061, 14.545109], [9.285723, 6.765127, 12.807829], [8.879805, 8.412904, 12.330982], [8.060723, 5.587124, 19.245693], [8.468012, 3.938268, 18.770102], [8.468338, 3.938245, 17.030971], [9.691782, 5.116067, 15.788185], [8.467888, 3.938389, 14.54291], [8.468408, 3.939304, 12.804719], [8.062349, 5.588664, 12.329357], [7.244425, 2.760362, 19.246259], [7.6527, 1.111326, 18.770893], [7.653122, 1.112357, 17.031597], [8.877377, 2.289879, 15.787494], [7.653367, 1.111687, 14.543626], [7.653083, 1.110554, 12.805222], [7.245183, 2.760031, 12.327054], [6.022315, 7.707218, 19.246007], [6.429513, 6.058201, 18.769538], [6.429784, 6.058268, 17.030378], [7.652916, 7.236439, 15.786683], [6.429721, 6.057942, 14.541879], [6.429427, 6.057751, 12.803511], [6.020939, 7.705907, 12.327373], [5.205585, 4.880315, 19.245412], [5.613055, 3.231584, 18.769463], [5.613223, 3.23162, 17.030356], [6.836752, 4.40937, 15.786811], [5.612938, 3.231097, 14.541671], [5.612595, 3.231372, 12.802754], [5.203374, 4.880409, 12.32858], [4.389249, 2.054208, 19.245103], [4.7978, 0.404999, 18.769552], [4.797336, 0.405542, 17.030473], [6.021472, 1.582958, 15.787156], [4.797575, 0.405555, 14.543685], [4.798473, 0.404898, 12.805689], [4.389202, 2.053486, 12.327119], [13.773049, 6.999935, 19.245967], [3.574012, 5.351755, 18.769606], [3.574469, 5.351639, 17.030945], [4.798001, 6.529504, 15.787586], [3.574233, 5.351235, 14.545425], [3.572819, 5.351127, 12.808543], [13.77027, 6.998084, 12.337804], [12.956019, 4.174996, 19.245904], [2.757535, 2.526245, 18.769829], [2.757509, 2.526018, 17.030685], [3.981728, 3.703047, 15.787354], [2.757754, 2.526268, 14.542436], [2.757273, 2.526569, 12.803697], [12.953927, 4.176838, 12.335386], [1.534076, 1.348447, 19.246231], [7.245951, 8.885269, 18.769687], [7.245636, 8.885416, 17.030347], [3.165608, 0.877283, 15.786418], [7.245102, 8.885191, 14.540553], [7.245663, 8.884926, 12.800718], [1.533547, 1.349523, 12.326903], [9.285016, 0.640901, 19.246604], [14.997143, 8.178045, 18.770733], [14.996775, 8.17762, 17.031575], [0.30979, 0.169983, 15.786765], [14.996426, 8.177522, 14.543152], [14.995832, 8.176389, 12.804684], [9.284134, 0.639382, 12.32896]]}}, "notes_on_the_results": {"warnings": ["One barrier is too near zero for this method to settle the type of alignment."]}, "run_times": ["r²SCAN+rVV10 relaxation of a free sheet in VASP, on 8×8 k-points (2 atoms): 122 s on 16 vCPUs (AMD EPYC).", "r²SCAN and HSE06 bands of a free sheet in VASP, on 12×12 k-points (2 atoms): 105 s on 16 vCPUs (AMD EPYC).", "r²SCAN bands of a free sheet with spin–orbit coupling in VASP, on 24×24 k-points (2 atoms): 168 s on 16 vCPUs (AMD EPYC).", "r²SCAN+rVV10 relaxation of a free sheet in VASP, on 11×11 k-points (7 atoms): 219 s on 16 vCPUs (AMD EPYC).", "r²SCAN and HSE06 bands of a free sheet in VASP, on 18×18 k-points (7 atoms): 476 s on 16 vCPUs (Intel Xeon).", "r²SCAN bands of a free sheet with spin–orbit coupling in VASP, on 36×36 k-points (7 atoms): 925 s on 16 vCPUs (AMD EPYC).", "r²SCAN+rVV10 search for the stack's spacing in VASP, on 2×2 k-points (105 atoms): 2,267 s on 16 vCPUs (AMD EPYC).", "r²SCAN+rVV10 relaxation of the stack in VASP, on 2×2 k-points (105 atoms): 3,842 s on 16 vCPUs (AMD EPYC).", "r²SCAN+rVV10 energy and dipole of the stack in VASP, on 2×2 k-points (105 atoms): 1,763 s on 16 vCPUs (AMD EPYC).", "r²SCAN+rVV10 energy and dipole of the stack's lower sheet in VASP, on 2×2 k-points (14 atoms): 309 s on 16 vCPUs (AMD EPYC).", "r²SCAN+rVV10 energy and dipole of the stack's upper sheet in VASP, on 2×2 k-points (91 atoms): 816 s on 16 vCPUs (Intel Xeon)."]}